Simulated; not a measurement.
{"formula": "Rb2NaScSb2", "space_group": "Ibam", "property": "band gap under pressure", "method": {"name": "r²SCAN+rVV10, from cells of slightly less and more volume with the shape and atoms relaxed, at 0 K", "program": "dft", "known_error": "In our tests of r²SCAN on nine mostly stiff crystals without moments, the gap's dE/d ln V was on average 1.0 eV from the measured one and its dE/dP 7 meV per GPa, though a soft crystal's error per GPa can be many times that."}, "notes": ["The slopes leave out spin–orbit coupling, which can change them.", "The remaining notes are on the crystal's structure and ground state.", "The gap in r²SCAN+rVV10 is typically 20 to 30% too narrow, by our tests."], "caution": "Some of these results are doubtful; see the notes after them.", "values": {"gap_slope_with_pressure_meV_per_GPa": 13.6, "gap_slope_with_log_volume_eV": -0.29, "least_direct_gap_slope_with_log_volume_eV": -0.11, "hydrostatic_bulk_modulus_GPa": 21.6}, "structure": {"cell": {"a": 7.317, "b": 16.482, "c": 7.222}, "sites": [["Rb", "8j", 0.2208, 0.1766, 0], ["Na", "4a", 0, 0, 0.25], ["Sc", "4b", 0.5, 0, 0.25], ["Sb", "8j", 0.2167, 0.4038, 0]], "relaxed_in": "r²SCAN+rVV10", "starting_structure": "a calculated one from the Alexandria database"}, "ground_state": {"method": "r²SCAN+rVV10", "program": "dft", "energy_above_hull_meV_per_atom": 0, "band_gap_eV": 1.27, "band_gap_with_spin_orbit_eV": 1.25, "magnetic_order": "none"}, "notes_on_the_results": {"notes": ["With 2% less and more volume (steps of 0.02 in ln V), and the shape and atoms relaxed, the pressure changes by +0.45 and −0.41 GPa, which is a bulk modulus of 21.6 GPa. Each 1% of volume changes a by 0.35%, b by 0.36% and c by 0.29%.", "The r²SCAN+rVV10 gap changes by +6 meV when squeezed and by −6 meV when stretched, so dE/d ln V is −0.29 eV and dE/dP is 13.6 meV per GPa.", "The least direct gap changes by +2 meV when squeezed and by −2 meV when stretched, so its dE/d ln V is −0.11 eV and its dE/dP is 5.2 meV per GPa.", "A slope of under 1 eV in the volume is within the method's error, so even its sign is unsure."]}, "run_times": {"this_property": ["r²SCAN+rVV10 relaxation in a fixed cell, 6 runs (12 atoms, 96 k-points): from 9 s (1 step) to 19 s (4 steps) on 16 vCPUs (Intel Xeon), summing to 93 s.", "r²SCAN+rVV10 single point with band energies, 3 runs (12 atoms, bands at 27 k-points): from 8 s (24 k-points) to 10 s (32 k-points) on 16 vCPUs (Intel Xeon), summing to 26 s.", "Together these used 32 vCPU-minutes."]}}